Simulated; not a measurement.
{"formula": "TiNiRhSn", "space_group": "I-4m2", "property": "magnetocrystalline anisotropy and orbital moments", "method": {"name": "r²SCAN with spin–orbit coupling, in the projected form, by second variation, summed by tetrahedra", "program": "dft", "known_error": "On 20 ferromagnetic metals in our tests, given their measured structures and orders, it had the measured easy direction for 16 and the anisotropy constant within a factor of two for 10, but another order can reverse its sign. r²SCAN has no unique form for spins that can tilt. On 60 random magnets with small cells, in the DFT code but with smearing, older PAW data and coarser k-meshes, the spin–orbit part in its multicollinear form, which we trust less, differed from the projected form's by a median of 21%, and had the other sign for 6. In the projected form, second variation came within 10% of self-consistent runs for 56 of the 58 of those that had both."}, "notes": ["The anisotropy field is 2K/M, the magnetic hardness is √(K/μ₀M²), and the bound on the energy product is for a coercivity as large as that field.", "The anisotropy is for 0 K, and includes the dipolar energy. We haven't tested the orbital moments against measurements.", "The remaining notes are on the crystal's structure and ground state.", "r²SCAN can give a metal moments that are too large, or that the real one lacks, and can choose the wrong order."], "values": {"anisotropy_constant_MJ_per_m3": 0.26, "anisotropy_energy_meV_per_magnetic_atom": 0.098, "easy_axis": "c", "direction_is_clear_of_the_k_point_error": true, "anisotropy_field_T": 3.3, "magnetic_hardness_parameter": 2.86, "bound_on_the_energy_product_kJ_per_m3": 8, "spin_magnetisation_T": 0.2, "orbital_moments_μB": {"spins along c": {"Ni": 0.049, "Rh": 0.017, "Sn": 0.003}, "spins along a": {"Ni": 0.029, "Rh": 0.009, "Sn": -0.001}}}, "structure": {"cell": {"a": 4.121, "c": 7.038}, "sites": [["Ti", "2a", 0, 0, 0], ["Ni", "2c", 0, 0.5, 0.25], ["Rh", "2d", 0, 0.5, 0.75], ["Sn", "2b", 0, 0, 0.5]], "relaxed_in": "r²SCAN", "starting_structure": "a calculated one from the Alexandria database"}, "ground_state": {"method": "r²SCAN", "program": "dft", "energy_above_hull_meV_per_atom": 68, "magnetic_order": "ferromagnetic"}, "notes_on_the_results": {"notes": ["Spin–orbit coupling is added to the collinear state by second variation. In r²SCAN the spin moments within atomic spheres are Ti 0.21, Ni 0.58, Rh 0.20 μB.", "The easy axis is c. Spins at right angles to it, along a, cost 0.098 meV per magnetic atom more, so K = 0.263 MJ/m³, to within about 0.026 from the k-points and how they are summed.", "In meV per magnetic atom, the energy along a less that along c is made of +0.097 from spin–orbit coupling in second variation with smearing, +0.001 from removing the smearing and +0.000 from the dipolar fields between the atoms (without a sample's shape). Half the change in each element's spin–orbit energy is Ti −0.011, Ni +0.005, Rh +0.037, Sn +0.066. That splits what two elements cause together equally between them, and would add up to the first part if second order were exact.", "Orbital moments are means over a site's atoms, projected on orthogonalised (Löwdin) atomic orbitals, in second variation, and positive where parallel to the atom's spin.", "The dipolar part is summed over the spin density of the run without spin–orbit coupling. It leaves out each atom's field on itself, taking an atom to be all the points that lie nearest to it.", "In its projected form, r²SCAN sees the spin density only along the direction that is being tested, so a tilt of the spins away from that direction has no exchange field.", "The finest k-mesh has 5,832 points. The directions' energies are summed on it by tetrahedra, which have no smearing but converge more slowly with the k-mesh. The density, the spin and orbital moments and the elements' shares have a Gaussian smearing of 0.1 eV. The PAW data and the cutoff, of 528 eV, are the defaults of the DFT code."]}, "run_times": {"this_property": ["r²SCAN single point (4 atoms, 9×9×9 k-mesh, spin-polarised): 21 s on 4 vCPUs (Intel Xeon).", "NumPy and SciPy, dipolar sum over the spin density: 2 s on 4 vCPUs (Intel Xeon).", "r²SCAN single point with force-theorem magnetic anisotropy, continued from the converged state (4 atoms, 9×9×9 k-mesh, 18×18×18 k-mesh for the non-self-consistent bands, spin-polarised): 2.3 min on 4 vCPUs (Intel Xeon).", "Together these used 11 vCPU-minutes."]}}